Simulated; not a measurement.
{"formula": "LiCr(CO3)(SO4)", "space_group": "P2_1", "property": "relaxed structure and formation energy", "method": {"name": "r²SCAN+U (U = 1 eV on Cr)", "program": "dft", "known_error": "On oxides and halides with a U in our tests, it missed measured formation enthalpies by 0.03 eV per atom and volumes by 1% on average. Its competing phases and elements may have used any of our builds. Put on one zero, their energies agreed within 0.13 meV per atom in nine of ten, but about one magnetic run in fifty ended in another state."}, "notes": ["The hull is built from a list of measured and predicted phases of these elements, in the same method. Most of those were relaxed by a learned potential and then loosely by DFT, which in a few left the potential's cell as it was.", "The energies of the metals with a U, and of O₂, F₂ and Cl₂, each have a shift that is fitted to measured formation enthalpies.", "A label such as O1 counts that element's sites, in the structure's order.", "In our tests on oxides, the gap in r²SCAN with a U missed measured ones by 0.5 eV on average, and was about as often too wide as too narrow.", "r²SCAN+U can choose the wrong magnetic order, or give one to a crystal that really has none."], "values": {"formation_energy_eV_per_atom": -1.847, "energy_above_hull_meV_per_atom": 64, "band_gap_eV": 3.26, "gap_is_direct": true, "least_direct_gap_eV": 3.26, "density_g_per_cm3": 2.37, "volume_Å3_per_atom": 13.68, "magnetic_order": "antiferromagnetic", "kind_of_order_is_decided_in_this_method": true, "net_moment_μB_per_formula_unit": 0.0, "dimensions_of_bonding": 3, "is_polar": true, "nearest_neighbours_Å": {"C–O": 1.23, "S–O": 1.47, "Li–O": 1.87, "Cr–O": 1.96}, "neighbours": {"Li": "3 O (1 at 1.87, 1 at 1.88 and 1 at 1.92 Å) [LiO₃ trigonal plane]", "Cr": "6 O at 1.96 to 2.02 Å [CrO₆ octahedron, angles 67 to 104°]", "C": "3 O (1 at 1.23, 1 at 1.31 and 1 at 1.32 Å)", "S": "4 O (2 at 1.47 and 2 at 1.48 Å)", "O1 and O7": "1 C at 1.31 to 1.32 Å, 1 Li at 1.88 to 1.92 Å and 1 Cr at 1.96 to 1.97 Å", "O2, O3, O4 and O6": "1 S at 1.47 to 1.48 Å and 1 Cr at 1.98 to 2.02 Å (S–O–Cr 137 to 148°)", "O5": "1 C at 1.23 Å and 1 Li at 1.87 Å"}, "shortest_distances_of_other_pairs_Å": {"Li–Cr": 3.25}, "lowest_mixture_of_other_formulas": [{"formula": "LiCr(CO3)2", "space_group": "R-3", "share_of_atoms": 0.455, "formation_energy_eV_per_atom": -1.935, "structure_is_from": "the Materials Project"}, {"formula": "Cr2(SO4)3", "space_group": "R-3", "share_of_atoms": 0.386, "formation_energy_eV_per_atom": -1.794}, {"formula": "Li2SO4", "space_group": "P2_1/c", "share_of_atoms": 0.159, "formation_energy_eV_per_atom": -2.128, "structure_is_from": "the Materials Project"}], "energy_above_that_mixture_meV_per_atom": 64}, "structure": {"cell": {"a": 5.13, "b": 6.281, "c": 9.356, "beta": 93.28}, "sites": [["Li", "2a", 0.2519, 0, 0.3753], ["Cr", "2a", 0.218, 0.658, 0.8483], ["C", "2a", 0.2772, 0.6943, 0.599], ["S", "2a", 0.2728, 0.1583, 0.9294], ["O", "2a", 0.0494, 0.6696, 0.6542], ["O", "2a", 0.129, 0.1569, 0.061], ["O", "2a", 0.2024, 0.344, 0.8387], ["O", "2a", 0.2077, 0.9726, 0.8391], ["O", "2a", 0.3115, 0.7458, 0.4749], ["O", "2a", 0.4434, 0.6619, 0.0302], ["O", "2a", 0.4674, 0.6616, 0.6976]], "relaxed_in": "r²SCAN+U (U = 1 eV on Cr)", "before_relaxation": {"source": "a calculated one from the Materials Project", "space_group": "P2_1", "cell": {"a": 5.231, "b": 6.382, "c": 9.267, "beta": 93}, "sites": [["Li", "2a", 0.2475, 0, 0.3643], ["Cr", "2a", 0.2201, 0.6721, 0.8454], ["C", "2a", 0.2727, 0.6976, 0.5874], ["S", "2a", 0.2722, 0.1718, 0.9284], ["O", "2a", 0.0484, 0.6783, 0.647], ["O", "2a", 0.1292, 0.1679, 0.0625], ["O", "2a", 0.2006, 0.3563, 0.8373], ["O", "2a", 0.2109, 0.9886, 0.8356], ["O", "2a", 0.3026, 0.7399, 0.459], ["O", "2a", 0.4478, 0.6778, 0.0307], ["O", "2a", 0.4638, 0.6712, 0.6869]]}}, "notes_on_the_results": {"notes": ["DFT reaches this structure both by itself and after a learned potential has taken the relaxation's first steps. No distortion of lower symmetry was looked for, except any that an order of spins or orbitals brings, so the crystal may be unstable against one.", "Through its 3 O, Li shares corners with 2 Cr and 3 C. Through its 6 O, Cr shares an edge with 1 C, and corners with 2 Li and 4 S. Through its 3 O, C shares an edge with 1 Cr, and corners with 3 Li. Through its 4 O, S shares corners with 4 Cr.", "The formation energy is relative to bcc Li, Cr's fitted energy, graphite, orthorhombic S₈ and O₂'s fitted energy.", "No other structure of this formula was found to lie lower.", "Occupations of the d shells' natural orbitals, out of 1 for each spin, with U = 1 eV on Cr: Cr, majority 0.98 × 2, 0.97, 0.32, 0.26 and minority 0.24, 0.21, 0.08 × 2, 0.06.", "The band gap is direct, at Γ."]}, "run_times": {"relaxation_and_ground_state": ["The learned potential PET-OMat, first guess at the structure, which DFT may not use (22 atoms): 12 s on 4 vCPUs (Intel Xeon).", "r²SCAN+U single point, 6 runs (22 atoms): from 21 s (36 k-points, light settings) to 37 s (36 k-points, spin-polarised) on 4 vCPUs (Intel Xeon), summing to 3.1 min.", "r²SCAN+U single point, 11 runs (spin-polarised): from 6 s (22 atoms, 36 k-points, light settings) to 51 s (22 atoms, 120 k-points) on 16 vCPUs, summing to 3.8 min.", "r²SCAN+U relaxation, 2 runs (22 atoms, spin-polarised): 33 s (24 k-points, 6 steps) and 43 s (36 k-points, 8 steps) on 16 vCPUs (Intel Xeon).", "r²SCAN+U single point with band energies, 2 runs (22 atoms, 120 k-points, spin-polarised): 41 s (bands at 7 k-points) and 80 s (bands at 139 k-points) on 16 vCPUs (Intel Xeon).", "Together these used 2.1 vCPU-hours."]}}